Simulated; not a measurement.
{"formula": "Ba2ZnSbO6", "space_group": "R-3m", "property": "Bader charges", "method": {"name": "r²SCAN, with Bader's analysis of the density", "program": "our DFT code", "known_error": "In our tests on over 100 crystals, our DFT code's and VASP's mean charges of an element differed by 0.01 e in the median, and by about 0.3 e at most, in perchlorates, where our DFT code's match a calculation with all the electrons."}, "notes": ["Sites are numbered by element in the order of the structure's list, and are given only where an element's atoms differ by 0.05 e or more.", "A Bader charge is not an oxidation state: in a salt it's usually smaller, and in an alloy it also counts how the atoms share the space.", "Our own script averages the atoms' charges, and gives any maximum of the density on a bond between two like atoms of a non-metal or metalloid to those atoms.", "The values leave out spin–orbit coupling.", "The remaining notes are on the crystal's structure and ground state.", "By the formula's charges, its anions' p bands have holes, which r²SCAN tends to spread too far. A real crystal would probably trap those, on single anions or between two, and so have a wider gap.", "r²SCAN can choose the wrong magnetic order, or give one to a crystal that really has none."], "caution": "The crystal's structure or ground state is in some doubt; see the notes after the results.", "values": {"mean_charges_e": {"Ba": 1.62, "Zn": 1.45, "Sb": 2.97, "O": -1.28}, "charges_of_unlike_sites_e": {"O1": -1.2, "O2": -1.35}, "mean_basin_volumes_Å3": {"Ba": 22.9, "Zn": 8.0, "Sb": 8.8, "O": 13.6}}, "structure": {"cell": {"a": 5.829, "c": 29.411}, "sites": [["Ba", "6c", 0, 0, 0.1258], ["Ba", "6c", 0, 0, 0.291], ["Zn", "3a", 0, 0, 0], ["Zn", "3b", 0, 0, 0.5], ["Sb", "6c", 0, 0, 0.4091], ["O", "18h", 0.1509, 0.8491, 0.4558], ["O", "18h", 0.1645, 0.8355, 0.6249]], "relaxed_in": "r²SCAN", "starting_structure": "a calculated one from the Alexandria database"}, "ground_state": {"method": "r²SCAN", "program": "our DFT code", "energy_above_hull_meV_per_atom": 80, "magnetic_order": "antiferromagnetic"}, "notes_on_the_results": {"notes": ["The remaining notes are on the crystal's structure and ground state.", "The ground state's band edges weren't searched for again with spin–orbit coupling, so its gap with that may be too wide."]}, "run_times": {"this_property": ["Our DFT code, r²SCAN single point with Bader charges (40 atoms, 100 k-points, spin-polarised): 1.8 min on 16 vCPUs (AMD EPYC)."]}}